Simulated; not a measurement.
{"formula": "Ba6Sb2PS", "space_group": "P2_1/c", "property": "magnetic ground state among collinear orders", "method": {"name": "r²SCAN+rVV10", "program": "dft", "known_error": "On metals with no moment on V to Ni or in an f shell in our tests, it told rightly whether a magnet has a net moment or is an antiferromagnet in 4 of 7, gave moments to 7 of 18 that have no magnetic order, and made weak magnets' moments several times too large. Its competing phases and elements may have used any of our builds. Put on one zero, their energies agreed within 0.13 meV per atom in nine of ten, but about one magnetic run in fifty ended in another state."}, "notes": ["The moments are spins alone, and a site's is that within a sphere whose radius is about 0.4 of its atom's shortest bond.", "A label such as Ba1 counts that element's sites, in the structure's order.", "The values with spin–orbit coupling rest on a further run, with no atom moved and the spins started along c. All the others leave it out.", "The polarisation is averaged over about 0.1 eV."], "caution": "Some of these results are doubtful; see the notes after them.", "values": {"magnetic_order": "ferromagnetic", "kind_of_order_is_decided_in_this_method": false, "net_moment_μB_per_formula_unit": 0.99, "magnetisation_T": 0.028, "site_moments_μB": {"Ba1": 0.04}, "spin_polarisation_at_fermi_level_percent": 96, "with_spin_orbit": {"net_spin_moment_μB_per_formula_unit": 0.97}, "without_it_on_the_same_k_points": {"net_spin_moment_μB_per_formula_unit": 0.97}, "list_of_orders": [{"order": "parallel spins", "energy_meV_per_magnetic_atom": 0}, {"order": "no moments", "energy_meV_per_magnetic_atom": 11.8}]}, "structure": {"cell": {"a": 7.86, "b": 9.018, "c": 13.994, "beta": 123.88}, "sites": [["Ba", "4e", 0.1229, 0.0462, 0.2499], ["Ba", "4e", 0.2377, 0.6927, 0.0614], ["Ba", "4e", 0.3866, 0.1873, 0.0636], ["Sb", "4e", 0.2939, 0.097, 0.7483], ["P", "2a", 0, 0, 0], ["S", "2d", 0.5, 0, 0.5]], "relaxed_in": "r²SCAN+rVV10", "starting_structure": "a calculated one from the Alexandria database"}, "ground_state": {"method": "r²SCAN+rVV10", "program": "dft", "energy_above_hull_meV_per_atom": 68}, "notes_on_the_results": {"notes": ["A rougher run with slight opposed spins ended close enough in energy to parallel spins that those may not be the lowest, so the kind of order isn't decided.", "By their coarse meshes of k-points, the list's energies can be several meV off.", "DFT often gives a metal weak moments that the real one lacks, so this one's may not be real.", "This is the lowest state found from nine collinear starts. The list's distances and energies, per Ba, are from rougher runs with fewer k-points, on the structure relaxed from parallel spins. With the two compared states relaxed and with the full k-points, the best other state lies 11.2 meV per Ba higher. Most of the moment lies outside the spheres of the atoms that count as magnetic, so these energies aren't couplings between those atoms' spins. One rougher run, whose opposed spins are slight within the atomic spheres, ended 4.3 meV per Ba above parallel spins, and isn't counted among the other states. So parallel spins may lead by less or not at all.", "The minority spin has a gap of 1.37 eV, with the Fermi level within 0.05 eV of its upper edge."]}}